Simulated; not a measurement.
{"formula": "Ag2AuBi", "space_group": "Cmcm", "property": "Mössbauer parameters", "of": {"nucleus": "197Au"}, "method": {"name": "r²SCAN", "program": "dft", "known_error": "Those of linear gold(I) were 11 to 38% too small, and those of square-planar gold(III) up to 1.9 mm/s off, most of all where the measured one is near zero."}, "notes": ["Spin–orbit coupling is left out, which can move the gradients at and beside Au and Bi. In our tests it moved some heavy elements' by next to nothing, and Bi's in Bi₂Se₃ by over half."], "values": {"sites": {"Au": {"isomer_shift_mm_per_s": null, "quadrupole_splitting_mm_per_s": -0.96, "Vzz_1e21_V_per_m2": -8.77, "asymmetry": 0.47, "Vzz_axis": "along c"}}}, "structure": {"cell": {"a": 3.369, "b": 11.188, "c": 8.927}, "sites": [["Ag", "8f", 0, 0.1381, 0.0174], ["Au", "4c", 0, 0.7219, 0.25], ["Bi", "4c", 0, 0.4594, 0.25]], "relaxed_in": "r²SCAN", "starting_structure": "a calculated one from the Alexandria database"}, "ground_state": {"method": "r²SCAN", "program": "dft", "energy_above_hull_meV_per_atom": 124, "magnetic_order": "none"}, "notes_on_the_results": {"notes": ["The parameters are for atoms at rest. Velocities are for the γ ray of 77.3 keV. The splitting has the sign of eQVzz, for the ground level's tabulated quadrupole moment Q of +547 mb (Stone, IAEA, INDC(NDS)-0833, 2021).", "At Au the isomer shift comes out as +2.06 mm/s.", "At Au, a coarser mesh of k-points changes the quadrupole splitting by 0.05 mm/s.", "By Löwdin's projections in the DFT code, Au's d orbitals hold 9.77 electrons, and dxy + dx²−y² − (dxz + dyz)/2 − dz² is −0.01, with z along the axis of Vzz. These counts move charge from anions to cations, so they compare only between sites with like neighbours, and to about 0.03 electron. A positive imbalance makes Vzz more positive, but uneven p orbitals, which aren't counted, often outweigh it.", "The isomer shift is against a source in Pt, from the density at the nucleus by a straight line that is fitted to the measured shifts of 12 sites. It misses those by nearly a fifth of their range, so the shift isn't given as a value."]}, "run_times": {"this_property": ["r²SCAN single point with electric field gradients (8 atoms, 2,304 k-points): 62 s on 4 vCPUs (Intel Xeon).", "r²SCAN single point with electric field gradients on a coarser k-mesh as a check (8 atoms, 1,176 k-points): 52 s on 4 vCPUs (Intel Xeon).", "r²SCAN single point (8 atoms, 576 k-points): 50 s on 4 vCPUs (AMD EPYC).", "Together these used 11 vCPU-minutes."]}}